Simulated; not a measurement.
{"formula": "CsMnCl3", "space_group": "Pm-3m", "property": "band gap", "method": {"name": "HSE06, without phonons or spin–orbit coupling", "program": "dft", "known_error": "We have no test on such salts of divalent manganese, and in our tests on ten ionic halides without moments, to which it gave 4 to 6 eV, HSE06 was 1.1 to 2.6 eV narrower than the measured band gap."}, "notes": ["Whether the gap is direct is judged in the zone of the magnetic cell, which is twice as large as the crystal's primitive cell and folds its bands.", "Excitations within a partly filled d shell can absorb light far below this gap.", "The remaining notes are on the crystal's structure and ground state.", "r²SCAN+U+rVV10 can choose the wrong magnetic order, or give one to a crystal that really has none."], "values": {"band_gap_eV": 5.32, "gap_type": "indirect", "least_direct_gap_eV": 5.51, "sizes_of_the_largest_moments_within_atomic_spheres_μB": {"Mn": 4.49}}, "structure": {"cell": {"a": 5.093}, "sites": [["Cs", "1a", 0, 0, 0], ["Mn", "1b", 0.5, 0.5, 0.5], ["Cl", "3c", 0, 0.5, 0.5]], "relaxed_in": "r²SCAN+U+rVV10 (U = 1.7 eV on Mn)", "starting_structure": "a calculated one from the Materials Cloud three-dimensional crystals database, as copied in the data set Massive Atomic Diversity"}, "ground_state": {"method": "r²SCAN+U+rVV10", "program": "dft", "energy_above_hull_meV_per_atom": 0, "band_gap_eV": 4.6, "magnetic_order": "antiferromagnetic"}, "run_times": {"this_property": ["HSE06 single point with band energies (10 atoms, 3×3×3 k-mesh, bands at 3 k-points, spin-polarised): 21 s on 16 vCPUs (AMD EPYC)."]}}